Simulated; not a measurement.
{"formula": "CuAsTeSe", "space_group": "R3m", "property": "refractive index and optical absorption", "method": {"name": "r²SCAN+rVV10 by independent particles, moved to HSE06's gap, without excitons, local fields, phonons or spin–orbit coupling", "program": "dft", "known_error": "In our tests on 54 crystals with direct gaps over 1.2 eV, it missed the refractive index measured below the gap by 3% on average, while Abbe numbers were about a quarter too high, and absorption near the edge was often only half the measured."}, "notes": ["If p, d or f levels of Te form a band edge, spin–orbit coupling mixes them, which can brighten a weak or forbidden transition, though not one that parity forbids.", "The onsets share the error of HSE06's gap. In our tests on 80 compounds of Cu or Ag, HSE06 missed the measured gap by 0.35 eV on average, and was usually too narrow.", "The remaining notes are on the crystal's structure and ground state.", "The ground state's two gaps alone don't show whether spin–orbit coupling has inverted the bands.", "r²SCAN+rVV10 puts Cu's and Ag's filled d levels too high, so such a compound's gap is typically 0.6 to 1.1 eV too narrow, and can close.", "With spin–orbit coupling a gap in r²SCAN+rVV10 is usually too narrow, unless the bands are inverted, so it needn't be nearer the real one than the gap without."], "caution": "Some of these results are doubtful; see the notes after them.", "structure": {"cell": {"a": 4.427, "c": 17.945}, "sites": [["Cu", "3a", 0, 0, 0], ["As", "3a", 0, 0, 0.4926], ["Te", "3a", 0, 0, 0.6366], ["Se", "3a", 0, 0, 0.1348]], "relaxed_in": "r²SCAN+rVV10", "starting_structure": "a calculated one from the Alexandria database"}, "values": {"refractive_index_at_long_wavelengths": 4.22, "electronic_permittivity": 17.8, "refractive_index_at_589_nm": 3.34, "refractive_index_at_589_nm_by_polarisation": {"across c": 3.59, "along c": 2.81}, "birefringence_at_long_wavelengths": 0.761, "birefringence_at_589_nm": 0.779, "abbe_number": null, "onset_of_direct_absorption_at_1_per_μm_eV": 0.88, "onset_above_band_gap_eV": 0.27, "onset_of_direct_absorption_at_10_per_μm_eV": 1.07, "direct_absorption_at_589_nm_per_μm": 52, "efficiency_of_an_ideal_solar_cell_0.5_μm_thick_by_direct_absorption_percent": 16.0}, "ground_state": {"method": "r²SCAN+rVV10", "program": "dft", "energy_above_hull_meV_per_atom": 138, "magnetic_order": "none"}, "notes_on_the_results": {"notes": ["Every transition is moved up by 0.37 eV, which makes the least direct gap 0.88 eV, as in HSE06. The band gap in HSE06 is 0.61 eV, and without phonons nothing is absorbed between the two.", "The transition across r²SCAN+rVV10's least direct gap, at Γ, is weak: its Kane energy 2|p|²/m is 0.81 eV, as a mean over polarisations (0.36 across c and 1.7 along c). Several states lie at each end, and the Kane energy is summed over those at one end. The first transition at that point whose mean Kane energy is 1 eV or more lies 1.62 eV higher.", "The polarisations' onsets lie close together: their spread, from where one reaches 1 per μm to where all do, is 0.01 eV.", "Up to 8 eV, the mean ε₂, smoothed by 0.1 eV, has peaks of 18 at 1.9 eV and 12 at 3.7 eV.", "Light of 589 nm lies above the direct gap, so the index there is the real part of a complex one, which we haven't tested and which can change fast with the wavelength. The mean index doesn't rise from 656 nm to 486, where it is 4.12 and 3.14, so it has no Abbe number.", "Sunlight (AM1.5G) offers 61.9 mA/cm² above the band gap of 0.61 eV, of which a film 500 nm thick on a mirror, with no reflection at its front, absorbs 52.0 by direct transitions. With only the radiative loss of a perfect absorber with that gap, a film's efficiency would be 16.0%.", "Spin–orbit coupling, which is left out, narrows the least direct gap by 0.31 eV, and may move the onsets by as much. A solar cell's efficiency could be far from this one."]}, "run_times": {"this_property": ["HSE06 single point with band energies (4 atoms, 196 k-points, bands at 4 k-points): 21 s on 16 vCPUs (AMD EPYC).", "HSE06 single point (4 atoms, 196 k-points): 25 s on 16 vCPUs (Intel Xeon).", "r²SCAN+rVV10 single point with independent-particle optics (4 atoms, 320 k-points, 53 bands, k·p interpolation between the k-points): 38 s on 4 vCPUs (Intel Xeon).", "r²SCAN+rVV10 single point with independent-particle optics (4 atoms, 320 k-points, 1 k-point for the optics, 7 empty bands): 42 s on 4 vCPUs (Intel Xeon).", "Together these used 18 vCPU-minutes."]}}